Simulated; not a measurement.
{"formula": "SrAgPdF6", "space_group": "P-31c", "property": "magnetic moments under pressure", "method": {"name": "r²SCAN, from cells of slightly less and more volume with the shape and atoms relaxed, at 0 K", "program": "dft", "known_error": "In our tests of r²SCAN on three strongly magnetic metals, the net moment's fall with pressure was within 12% of the measured one in two of them, but three times too small in YFe₂, and in 29 crystals whose d ln m/d ln V was 1 or more, another meta-GGA found no magnetic order in half, and typically differed by a factor of two in the rest."}, "notes": ["The remaining notes are on the crystal's structure and ground state.", "Without a U, r²SCAN can turn an insulating oxide or halide with moments into a metal.", "r²SCAN can give a metal moments that are too large, or that the real one lacks, and can choose the wrong order."], "caution": "Some of these results are doubtful; see the notes after them.", "structure": {"cell": {"a": 6.029, "c": 8.562}, "sites": [["Ag", "2b", 0, 0, 0], ["Sr", "2c", "1/3", "2/3", 0.25], ["Pd", "2d", "2/3", "1/3", 0.25], ["F", "12i", 0.0478, 0.3693, 0.6233]], "relaxed_in": "r²SCAN", "starting_structure": "a calculated one from the Alexandria database"}, "values": {"log_moment_slope_with_log_volume": -0.2, "hydrostatic_bulk_modulus_GPa": 31.9}, "ground_state": {"method": "r²SCAN", "program": "dft", "energy_above_hull_meV_per_atom": 98, "magnetic_order": "ferromagnetic"}, "notes_on_the_results": {"notes": ["With 2% less and more volume (steps of 0.02 in ln V), and the shape and atoms relaxed, in the same magnetic order, the pressure changes by +0.65 and −0.63 GPa, which is a bulk modulus of 31.9 GPa. Each 1% of volume changes a by −0.17% and c by 1.35%.", "The integral of the spin density's size, which is 0.15 μB per atom, changes by +0.31% when squeezed and by −0.51% when stretched, so d ln m/d ln V is −0.20. The net moment doesn't change.", "A small strain leads to a lower energy, so the structure may be unstable, and these results are for it with its symmetry kept.", "The remaining notes are on the crystal's structure and ground state.", "The Pd ions lie on a symmetry axis and, by a rough count from the net moment, may have their d level partly filled. Uniform strains that split it led to no clearly lower state, but no run started from a Jahn–Teller distortion that alternates from ion to ion. So r²SCAN could have missed a gap that needs such a distortion, or an order of the orbitals or charges."]}, "run_times": {"this_property": ["r²SCAN relaxation in a fixed cell, 5 runs (18 atoms, 384 k-points, spin-polarised): from 24 s (1 step) to 42 s (4 steps) on 16 vCPUs (AMD EPYC), summing to 2.4 min."]}}